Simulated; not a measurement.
{"subject": "Diffusion of one In adatom on bare WC(0001), ending in W", "series": ["Adatoms on bare WC(0001), ending in W, in which the adatom changes", "In adatoms on bare faces of compounds and semiconductors, in which the substrate changes"], "substrate": "The cell has W₄₈C₃₆ and one adatom, in 10.07 × 10.07 Å at 120°, and is 24.0 Å high. The slab was cut from the bulk crystal, with 7 atomic layers, and W outermost on both sides. The lowest 3 are held at the bulk's places. Its lattice constants are r²SCAN+rVV10's. The clean slab was relaxed in each semilocal method, also from one random shake, which found nothing lower by over 0.02 eV.", "method": {"r²SCAN+rVV10": "Plane-wave PAW in the DFT code, with a cutoff of 450 eV (the middle of a smooth one), 3 × 3 k-points centred on Γ, Gaussian smearing of 0.15 eV extrapolated to zero, and a dipole correction. Sites and saddles were run without spin, unless a test of each found a lower magnetic state. Each site and saddle is converged to 0.03 eV/Å on DFT's own forces, and each saddle's DFT curvature along its path is negative or nearly zero, unless a doubt says otherwise. Forces had an SCF tolerance of 1e-6 eV an atom, which is looser than the default. Each energy had the default, and the program's search for lower electronic states.", "rev-vdW-DF2": "Converged in the same way in the same cell, with a cutoff of 420 eV. Its points began at r²SCAN+rVV10's, and it had no search of its own for other sites or paths.", "RPBE": "Converged in the same way in the same cell, with a cutoff of 420 eV. Its points began at r²SCAN+rVV10's, and it had no search of its own for other sites or paths.", "search": "The learned potential PET-MAD-S v1.6.0, corrected to this case's 18 r²SCAN+rVV10 points, proposed the structures. From 6 unlike places it found 3 sites and traced 4 paths between sites. Exchange with the surface's atoms isn't covered. Every energy here is DFT's, but which sites a saddle joins, and the stability of each point in other directions, rest on that corrected potential.", "left_out": "The energies have no zero-point or thermal part, and no spin–orbit coupling. The cell is neutral, and the surface has no defects but those named."}, "known_errors": ["Against 87 measured barriers on flat faces, mostly of metals, r²SCAN+rVV10's median error is 26% (0.08 eV), more often too high than too low, which misses our mark of 20%. Between cases that share an adatom or a substrate and differ by over 0.1 eV, it has the right order in 169 of 186 pairs, with a mean error of 47% of the mean difference. The measurements have errors too, and those of different laboratories sometimes differ severalfold. Only 9 of them aren't on metals (Ge(001), Si(001), TiO2(110), graphene), and there the median error is 31% (0.09 eV), or 26% in PBEsol.", "Against 26 measured adsorption energies of metal atoms, nearly all on metals, r²SCAN+rVV10's median error is 26% (0.53 eV; always guessing the measured median gives 15%), and it binds too strongly in 21. That misses our mark of 10%.", "A harder search from other starts, begun on another potential, was made for 19 random cases of this sort (4 slower ones, on the less symmetric faces above all, had not ended, and may do worse). It changed 1 of 18 barriers by over 0.03 eV (+0.12 eV), and 3 more had a value in only one of the searches. Rearranged structures are only met by chance, and it met one over 0.1 eV below the usual search's lowest in 4 of those cases. In one its lowest site was 0.1 eV (3%) lower.", "Thicker or wider slabs of this sort weren't tried with an adatom."], "meanings": "An adsorption energy is from the clean slab and the free atom, and is negative where the atom binds. A barrier for hopping is the highest saddle on the lowest route that was found from the adatom's lowest site to a copy of it, less that site's energy. A structure counts as rearranged, and not as a site, if an atom of the slab has left its place, or if the adatom lies over 2 Å below where it would touch the slab from above (by covalent radii).", "energies_eV": {"barrier for hopping, in the easiest direction": {"r²SCAN+rVV10": 0.075, "rev-vdW-DF2": 0.051, "RPBE": 0.039}, "adsorption energy": {"r²SCAN+rVV10": -3.014, "rev-vdW-DF2": -2.772, "RPBE": -2.294}}, "agreement_between_methods": ["The barrier for hopping spans 0.036 eV among these 3 methods, or 65% of their mean size.", "The adsorption energy spans 0.720 eV among these 3 methods, or 27% of their mean size.", "They agree on the sign of each energy that more than one of them gives."], "rates_per_second": {"about": "At 25, 100, 250 and 400 °C, for crossing one copy of that saddle from the site that its barrier counts from, by transition-state theory with no tunnelling or recrossing. Every method takes r²SCAN+rVV10's prefactors, which treat the adatom alone, on a held slab, as a quantum harmonic oscillator. The prefactors haven't been checked against measurements, and an error of 0.1 eV in a barrier changes a rate 49-fold at 25 °C and 5.6-fold at 400 °C.", "hopping, in the easiest direction": {"prefactor": "2.0e12, 2.0e12, 2.0e12, 2.0e12 (from vibrations of 1.0, 1.0 and 2.7 THz at the site, and 0.5 and 2.7 THz across the saddle)", "note": "The barrier is under 3 kT from 25 °C in r²SCAN+rVV10, rev-vdW-DF2 and RPBE. The motion is then no longer by separate hops, and the rate is only a scale.", "r²SCAN+rVV10": "1.1e11, 2.0e11, 3.9e11, 5.6e11", "rev-vdW-DF2": "2.8e11, 4.2e11, 6.6e11, 8.5e11", "RPBE": "4.5e11, 6.1e11, 8.6e11, 1.0e12", "fastest_over_slowest": "4.1, 3.1, 2.2, 1.9"}}, "routes_in_r²SCAN+rVV10": {"barrier for hopping, in the easiest direction": "Routes of this height span the whole plane. On the corrected potential one of them has 2 moves, of 1.6 and 1.7 Å, and advances by (2.5, -1.4) Å."}, "sites_and_saddles_in_r²SCAN+rVV10": {"lowest site": {"nearest_neighbours_A": "2 W at 3.05, 1 W at 3.06", "height_over_the_clean_slab's_outermost_atom_A": 2.55, "most_displaced_atom_of_the_slab": "W, by 0.01 Å", "adatom's_Bader_charge_e": 0.25, "adatom's_Hirshfeld_moment_muB": 0.0, "change_in_the_work_function_eV": -0.45, "atoms_around_the_adatom_A": "In 0.00 0.00 0.00; W 1.68 0.01 -2.55; W -0.86 -1.45 -2.55; W -0.86 1.47 -2.55; W 1.67 -2.90 -2.56; W 1.67 2.92 -2.56; W -3.37 0.01 -2.56; C 0.83 -1.45 -3.91; C 0.83 1.47 -3.91; C -1.69 0.01 -3.91"}, "saddle of the hop": {"energy_over_the_lowest_site_eV": 0.075, "nearest_neighbours_A": "1 W at 2.94, 1 W at 3.06", "height_over_the_clean_slab's_outermost_atom_A": 2.61, "most_displaced_atom_of_the_slab": "C, by 0.01 Å", "adatom's_Bader_charge_e": 0.27, "adatom's_Hirshfeld_moment_muB": 0.0, "change_in_the_work_function_eV": -0.48, "adatom's_rough_share_of_the_motion_along_the_path": 1.0, "atoms_around_the_adatom_A": "In 0.00 0.00 0.00; W -1.21 -0.56 -2.62; W 1.32 0.91 -2.61; W 1.31 -2.01 -2.61; W -1.21 2.35 -2.60; C 0.47 -0.55 -3.97"}, "other site 1": {"energy_over_the_lowest_site_eV": 0.047, "nearest_neighbours_A": "3 W at 3.06", "height_over_the_clean_slab's_outermost_atom_A": 2.56, "most_displaced_atom_of_the_slab": "C, by 0.01 Å", "adatom's_Bader_charge_e": 0.23, "adatom's_Hirshfeld_moment_muB": 0.0, "change_in_the_work_function_eV": -0.38, "atoms_around_the_adatom_A": "In 0.00 0.00 0.00; W 0.84 -1.46 -2.55; W 0.84 1.46 -2.55; W -1.69 0.00 -2.55; C 0.00 0.00 -3.91; W 3.35 0.00 -2.55; W -1.68 -2.90 -2.55; W -1.68 2.90 -2.55"}}, "clean_surface": {"work_function_eV": {"r²SCAN+rVV10": 5.18, "rev-vdW-DF2": 5.11, "RPBE": 4.81}, "top_layer's_d_band_centre_from_the_Fermi_level_eV": {"r²SCAN+rVV10": {"W": 0.45}}}, "free_atom": {"moment_muB": {"r²SCAN+rVV10": 1.0, "rev-vdW-DF2": 1.0, "RPBE": 1.0}}, "run_times": ["r²SCAN+rVV10 relaxation of a clean slab (84 atoms): 477 s on 16 vCPUs (Intel Xeon).", "search for sites and paths on the learned potential PET-MAD-S v1.6.0 (85 atoms): 84 s on 8 vCPUs (Intel Xeon).", "r²SCAN+rVV10 single points that steer the search in the DFT code, 3 runs (85 atoms): 13 to 19 s each on one H100.", "search for sites and paths on the learned potential PET-MAD-S v1.6.0, corrected to the DFT points so far, 3 runs (85 atoms): 147 to 275 s each on 8 vCPUs (AMD EPYC, Intel Xeon).", "r²SCAN+rVV10 points that settle a minimum, and its search for lower states, in the DFT code, 2 runs (85 atoms): 39 to 45 s each on one H100.", "r²SCAN+rVV10 points that settle a saddle, and its search for lower states, in the DFT code (85 atoms): 55 s on one H100.", "r²SCAN+rVV10 single point of a clean slab, with the search for lower states, in the DFT code (84 atoms): 567 s on 16 vCPUs (AMD EPYC).", "r²SCAN+rVV10 states of a free atom in the DFT code (1 atoms): 169 s on 8 vCPUs (AMD EPYC).", "r²SCAN+rVV10 single points for the adatom's vibrations in the DFT code, 2 runs (85 atoms): 18 to 20 s each on one H100.", "rev-vdW-DF2 relaxation of a clean slab, 2 runs (84 atoms): 36 to 369 s each on 16 vCPUs (AMD EPYC).", "rev-vdW-DF2 single point of a clean slab, with the search for lower states, in the DFT code (84 atoms): 295 s on 16 vCPUs (AMD EPYC).", "rev-vdW-DF2 states of a free atom in the DFT code (1 atoms): 131 s on 8 vCPUs (AMD EPYC).", "rev-vdW-DF2 points that settle a minimum, and its search for lower states, in the DFT code, 2 runs (85 atoms): 36 to 46 s each on one H100.", "rev-vdW-DF2 points that settle a saddle, and its search for lower states, in the DFT code (85 atoms): 42 s on one H100.", "RPBE relaxation of a clean slab, 2 runs (84 atoms): 22 to 275 s each on 16 vCPUs (AMD EPYC).", "RPBE single point of a clean slab, with the search for lower states, in the DFT code (84 atoms): 259 s on 16 vCPUs (AMD EPYC).", "RPBE states of a free atom in the DFT code (1 atoms): 86 s on 8 vCPUs (AMD EPYC).", "RPBE points that settle a minimum, and its search for lower states, in the DFT code, 2 runs (85 atoms): 32 to 36 s each on one H100.", "RPBE points that settle a saddle, and its search for lower states, in the DFT code (85 atoms): 49 s on one H100."]}